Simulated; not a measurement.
{"formula": "YSbS3", "space_group": "P2_1/m", "property": "point defect", "of": {"defect": "Y on Sb's site"}, "method": {"name": "r²SCAN+rVV10 supercell at one k-point, searched from several starting structures in PBEsol, corrected for its size, and set against HSE06's band edges", "program": "VASP 6.6.1, with our DFT code for the band edges and the permittivity, and pydefect 0.10.1 for the correction"}, "notes": ["Charges from +2 to −2 were calculated, in a supercell of 50 atoms whose images lie 11.0 Å apart. There, at one mean-value k-point, away from Γ, VASP relaxed 16 defect structures with PBEsol, and then, with r²SCAN+rVV10, the best at each charge that the defect held. A relaxation stops, often at its first step in the second functional, once it is predicted to gain under 4 meV more in the first or 8 meV in the second, and that gain is counted. One that runs out of steps may have up to 50 meV left. The size correction (after Kumagai and Oba) uses a static permittivity of 14 to 41 by axis.", "An electron that might trap itself beside it wasn't sought. Only the nearest neighbours are listed, so longer bonds may be left out.", "The remaining notes are on the crystal's structure and ground state.", "Without spin–orbit coupling, a narrow gap in r²SCAN+rVV10 of a compound of Sb, Te, Hg or Tl can be too wide as well as too narrow."], "caution": "Some of these results are doubtful; see the notes after them.", "structure": {"cell": {"a": 7.529, "b": 3.992, "c": 7.664, "beta": 94.54}, "sites": [["Y", "2e", 0.0853, 0.25, 0.241], ["Sb", "2e", 0.4096, 0.25, 0.8234], ["S", "2e", 0.1298, 0.25, 0.6258], ["S", "2e", 0.462, 0.25, 0.3345], ["S", "2e", 0.8115, 0.25, 0.9727]], "relaxed_in": "r²SCAN+rVV10", "starting_structure": "a calculated one from the Alexandria database"}, "values": {"host_band_gap_eV": 1.38, "stable_charges": [0], "transition_levels": [], "formation_energy_with_fermi_level_at_valence_band_top_eV": {"0": 0.1}, "formation_energy_with_fermi_level_in_mid_gap_eV": 0.1}, "ground_state": {"method": "r²SCAN+rVV10", "program": "our DFT code", "energy_above_hull_meV_per_atom": 32, "magnetic_order": "none"}, "notes_on_the_results": {"notes": ["Aligned by the mean electrostatic potential, HSE06's valence-band top lies 0.24 eV below r²SCAN+rVV10's, and its conduction-band bottom 0.18 eV above r²SCAN+rVV10's, whose gap is 0.96 eV with the supercell's settings. These values leave out spin–orbit coupling, which narrows the ground state's gap by 0.02 eV. Unless it is said below, a deep level stays put while those edges move, so its depth changes by that edge's shift.", "The defect is neutral at every Fermi level, with no level in the gap.", "At a charge of 0, it has 7 S at 2.77 to 3.06 Å and 2 Sb at 3.33 to 3.37 Å, where Sb had 3 S at 2.49 to 2.56 Å and 1 Sb at 3.55 Å, and lies 0.5 Å off the site.", "These energies put the crystal 32 meV per atom above its competing phases of other formulas, so it is taken as level with them, which narrows the chemical potentials' range or fixes them.", "With the Fermi level at the valence-band top, the formation energy is 1.26 eV at a charge of +2. By these runs that charge is never stable, and in a larger cell the defect may not keep it.", "The remaining notes are on the crystal's structure and ground state.", "The crystal's relaxation moved far from the starting structure.", "The crystal's strongest bonds, judged by their lengths, formed layers before its relaxation, and now form a three-dimensional network."], "on_the_method": {"known_error": "This sort of defect wasn't checked systematically, but donors' levels deeper than 0.1 eV were 0.4 eV from measured ones on average, and anion vacancies' 0.6 eV; formation energies were 0.5 eV off for Schottky and Frenkel pairs, nearly all in halides, and a like calculation of neutral oxygen vacancies was 0.8 eV off."}}, "run_times": {"this_property": ["Our DFT code, r²SCAN single point, 2 runs (10 atoms): 9 s (40 k-points) and 15 s (168 k-points) on 4 vCPUs (AMD EPYC).", "Our DFT code, r²SCAN single point with band energies (10 atoms, 40 k-points, bands at 93 k-points): 6 s on 16 vCPUs (AMD EPYC).", "Our DFT code, r²SCAN single point with band energies (10 atoms, 40 k-points, bands at 11 k-points): 7 s on 4 vCPUs (AMD EPYC).", "Our DFT code, HSE06 single point with band energies (10 atoms, 72 k-points, bands at 1 k-point): 77 s on 16 vCPUs (Intel Xeon).", "Our DFT code, r²SCAN single point with band energies (10 atoms, 96 k-points, bands at 4 k-points): 10 s on 4 vCPUs (Intel Xeon).", "Our DFT code, r²SCAN DFPT Γ-point phonons, permittivity and Born charges with their ground state (10 atoms, 90 k-points, further k-points of its own for the field's response): 66 s on 16 vCPUs (Intel Xeon).", "pydefect, finite-size charge corrections, 15 runs: 2 to 3 s each on 4 vCPUs (Intel Xeon), summing to 31 s.", "Its runs, timed or not, include those on the perfect crystal, and any on an element, but not those behind its hull of competing phases."]}}